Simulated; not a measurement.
{"formula": "Mg2Pd9Te", "space_group": "P4/mmm", "property": "optical response and colour of a metal", "method": {"name": "r²SCAN", "program": "dft", "known_error": "In our tests on 21 metals, its reflectance near 633 nm missed the measured one by 4 percentage points in the median, but by 19 to 28 in copper, TiN and AuAl₂, and in an earlier test by 38 in VN."}, "notes": ["The spectrum is that of independent particles, without local fields or spin–orbit coupling. The free electrons' damping isn't calculated, but taken as 0.1 eV. The transitions between bands are smeared by 0.1 eV, and their lifetimes, which would smooth peaks and dips, are left out.", "A reflectance is a flat surface's at normal incidence, and the colour is that of its mirror reflection in daylight. They and ε are means over polarisations. The film is free-standing and has that mean ε, and the sunlight is AM1.5G. The sphere is far smaller than the wavelength, and a value for a range is a mean over photon energy.", "The lowest plasmon is taken as the first energy at which ε₁ rises through zero with an ε₂ under 2, or under 5 if that zero is sharp."], "values": {"unscreened_plasma_energy_of_free_electrons_eV": 3.64, "least_unscreened_plasma_energy_over_polarisations_eV": 3.52, "polarisation_of_plasmon_and_onset": "none, as they are those of the mean ε", "lowest_plasmon_eV": null, "interband_onset_eV": null, "reflectance_percent": {"450 nm": 59, "550 nm": 63, "633 nm": 60, "650 nm": 60}, "permittivity_at_633_nm": {"ε1": -4.6, "ε2": 23}, "interband_ε2": {"0.5 eV": 87, "0.75 eV": 54, "1 eV": 42, "1.25 eV": 34, "1.5 eV": 30, "2 eV": 23, "3 eV": 12, "5 eV": 5.0}, "plasmonic_quality_−ε1/ε2_at_633_nm": 0.2, "colour_CIELAB": {"L*": 83, "a*": -3, "b*": 2, "C*": 3}, "sunlight_absorbed_by_an_opaque_piece_percent": 36, "daylight_through_a_10_nm_film_percent": 20, "width_of_hyperbolic_range_eV": 0.0, "absorption_of_a_small_sphere_in_water_um2_per_um3": {"400 to 700 nm": 15, "700 to 1350 nm": 4.5}, "mean_interband_ε2_from_800_to_2500_nm": 46}, "structure": {"cell": {"a": 3.967, "c": 11.942}, "sites": [["Mg", "2g", 0, 0, 0.3393], ["Pd", "1c", 0.5, 0.5, 0], ["Pd", "2e", 0, 0.5, 0.5], ["Pd", "2h", 0.5, 0.5, 0.3356], ["Pd", "4i", 0, 0.5, 0.1721], ["Te", "1a", 0, 0, 0]], "relaxed_in": "r²SCAN", "starting_structure": "a calculated one from the Alexandria database"}, "ground_state": {"method": "r²SCAN", "program": "dft", "energy_above_hull_meV_per_atom": 53, "magnetic_order": "none"}, "notes_on_the_results": {"notes": ["The free electrons' plasma energy is 3.64 eV (3.7 across c and 3.5 along c). The mean ε₁ first rises through zero at 6.80 eV, but with an ε₂ of 3.4 that is too damped to count as a plasmon. With such a loss a zero counts only if its width is under a fifth of its energy, and this one's width is more than that energy. The mean ε has no plasmon up to 24 eV.", "The mean ε₂ of the transitions between bands is already over 1 at 0.3 eV, the lowest energy that is looked at, so no onset is given.", "At 633 nm, depending on the polarisation, it reflects 61% across c and 58% along c, a contrast of 3 points.", "The absorption of a small sphere of it in water has no strong, clear peak between 0.5 and 5 eV, but rises to 102 μm² per μm³ by 5 eV. The sphere's plasmon needs ε₁ near −3.5 and a small ε₂.", "From 6.63 eV to 7.08 eV, ε₁ is negative for one polarisation and positive for another. But to count as hyperbolic it has to be larger in size than ε₂ in both, and no such range is 0.05 eV wide. Within that stretch it comes nearest at 6.91 eV, where ε is 0.20 + 3.5i across c and −0.21 + 3.1i along c."]}, "run_times": {"this_property": ["r²SCAN single point with independent-particle optics (12 atoms, 324 k-points, 162-point k-mesh for the optics, 202 bands, k·p interpolation between the k-points): 5.4 min on 4 vCPUs (Intel Xeon)."]}}